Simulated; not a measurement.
{"material": "Ag(111) on BaO-ended BaZrO₃(001) (cubic perovskite structure)", "family": "metal films on oxides and halides", "design": {"metal": "Ag(111)", "substrate": "BaZrO3(001):BaO"}, "interface": "Ag(111) on BaO-ended BaZrO₃(001) (cubic perovskite structure)", "metal_structure": "fcc", "model": "A clean film on a clean face, at 0 K. It is strained to a common cell with at least six of its atoms to a layer, and never to a smaller one or a multiple of that, even where the two lattices match, so it usually meets the face at many different sites. The work of adhesion is the work to part them, or twice the metal's surface energy if that is less. The contact angle follows from it by the Young–Dupré equation.", "method": "r²SCAN+rVV10 with PAW at 450 eV, in the DFT code. The learned potential PET-MAD searched for the face's reconstruction and the film's placing, and DFT relaxed the lowest that it found, with the ceramic's lower half held and the film's outer layers rigid. There is no dipole correction. Each material's crystal and surface energy, and an insulator's band edges, were calculated once beforehand, and aren't among this design's timed runs.", "check_against_measurements": {"summary": "The work of adhesion was compared with published wetting, mostly read at second hand (Harding 1970, Ogino 1973, Li 1992, Gladkikh 2015, and others). Nearly all is of liquid drops, whose works were divided by 0.78, the median ratio of the liquids' measured tensions to the calculated surface energies. On 46 pairs, changes were 0.73 J/m² off, against 0.84 for predicting none, but changes of substrate alone were no better than predicting none, and Fe, Co and Ni on silica came out about 1 J/m² too low. So the least change is supported only for a change of metal. A single contact angle, fitted to all pairs, does better, at 0.60. Pairs that reacted in the laboratory were left out, though some are allowed here, such as Ti on MgO. The angle was not scored, and the height and the barrier are unchecked. Three pairs that were found later, on Y₂O₃ and BaTiO₃, were missed by 0.4 to 0.6 J/m², and leave those figures nearly as they are. Only 16 of the listed crystals were compared, so the rest are unchecked, as are films of Sb, Bi and compounds.", "properties": {"work of adhesion": {"bar": "missed, with an error in a change of 0.73 J/m² where at most 0.45 was allowed, and 73% of signs right where 80% were needed", "least_change_taken_as_resolved": "0.8 J/m²"}}, "failed": {"a work of adhesion's change between two substrates": "an error in a change of 0.68 J/m², against a bar of 0.45 and 0.60 for predicting no change"}}, "work_of_adhesion_J_per_m2": 0.59, "work_to_part_J_per_m2": 0.59, "work_to_part_before_sides_relax_J_per_m2": 0.67, "work_to_part_by_PET_MAD_J_per_m2": 0.38, "given_back_as_sides_relax_J_per_m2": {"film": 0.08, "ceramic": 0.01}, "contact_angle_degrees": 122, "metal_surface_energy_J_per_m2": 1.24, "ceramic_surface_energy_mean_of_both_faces_J_per_m2": 1.36, "first_layer_above_highest_ceramic_atom_angstrom": 2.86, "first_layer_to_nearest_ceramic_atom": {"Ag–Ba": {"least_angstrom": 3.24, "mean_angstrom": 3.51, "film_atoms": 12, "film_atoms_near_the_least": 8, "near_means_within_angstrom": 0.35}, "Ag–O": {"least_angstrom": 2.52, "mean_angstrom": 3.34, "film_atoms": 12, "film_atoms_near_the_least": 2, "near_means_within_angstrom": 0.35}, "Ag–Zr": {"least_angstrom": 4.59, "mean_angstrom": 5.21, "film_atoms": 12, "film_atoms_near_the_least": 2, "near_means_within_angstrom": 0.35}}, "in_the_top_angstrom_of_a_cell_of_the_bare_face": "1 O and 1 Ba", "area_angstrom2": 87.9, "film_principal_strains": [0.0289, -0.0099], "angle_as_laid_between_film_shortest_in_plane_bond_and_face_shortest_repeat_degrees": 14.0, "k_mesh": [4, 2, 1], "electron_barrier_with_HSE06_edges_eV": 2.53, "ceramic_HSE06_gap_on_its_mesh_eV": 4.71, "barrier_range_over_the_middle_atoms_eV": 0.67, "barrier_definition": "The bulk's HSE06 conduction edge, lined up on the electrostatic potential at the slab's middle atoms, less the slab's r²SCAN+rVV10 Fermi level. The range is the span of those atoms' line-ups. That span is between single sites of a thin, relaxed slab, and isn't the mean's error. In 173 test designs the innermost atoms alone moved the mean by at most about 0.25 eV.", "bulk_HSE06_and_r2SCAN_edges_seconds_on_16_CPUs": 10, "structure_relaxed_by_PET_MAD": {"cell_angstrom": [[4.193, 4.193, 0.0], [-12.58, 8.387, 0.0], [0.0, 0.0, 27.402]], "elements": ["Ba", "Ba", "Ba", "Ba", "Ba", "O", "O", "O", "O", "O", "Zr", "Zr", "Zr", "Zr", "Zr", "O", "O", "O", "O", "O", "O", "O", "O", "O", "O", "Ba", "Ba", "Ba", "Ba", "Ba", "O", "O", "O", "O", "O", "Zr", "Zr", "Zr", "Zr", "Zr", "O", "O", "O", "O", "O", "O", "O", "O", "O", "O", "Ag", "Ag", "Ag", "Ag", "Ag", "Ag", "Ag", "Ag", "Ag", "Ag", "Ag", "Ag", "Ag", "Ag", "Ag", "Ag", "Ag", "Ag", "Ag", "Ag", "Ag", "Ag", "Ag", "Ag", "Ag", "Ag", "Ag", "Ag", "Ag", "Ag", "Ag", "Ag", "Ag", "Ag", "Ag", "Ag", "Ag", "Ag", "Ag", "Ag", "Ag", "Ag", "Ag", "Ag", "Ag", "Ag", "Ag", "Ag"], "positions_angstrom": [[-8.41, 8.408, 11.615], [-4.227, 4.22, 11.61], [-4.178, 8.362, 11.609], [-0.005, -0.002, 11.564], [0.028, 4.16, 11.619], [-6.231, 6.243, 11.694], [-2.018, 2.027, 11.736], [-2.164, 6.37, 11.698], [-6.338, 10.538, 11.74], [-10.487, 10.496, 11.684], [-6.291, 6.289, 9.677], [-2.096, 2.095, 9.69], [-2.1, 6.292, 9.683], [-6.292, 10.484, 9.687], [2.095, 2.097, 9.663], [-8.393, 6.292, 9.668], [0.006, 6.285, 9.681], [-4.194, 6.284, 9.596], [-8.384, 10.477, 9.621], [-0.001, 2.095, 9.611], [-6.293, 8.393, 9.669], [-2.091, 4.188, 9.684], [-6.29, 4.194, 9.597], [-10.48, 8.384, 9.624], [2.094, 4.194, 9.614], [-8.387, 8.387, 7.491], [-4.193, 4.193, 7.491], [-4.193, 8.387, 7.491], [0.0, 0.0, 7.491], [-0.0, 4.193, 7.491], [-6.29, 6.29, 7.491], [-2.097, 2.097, 7.491], [-2.097, 6.29, 7.491], [-6.29, 10.483, 7.491], [2.097, 2.097, 7.491], [-6.29, 6.29, 5.516], [-2.096, 2.097, 5.516], [-2.096, 6.29, 5.516], [-6.29, 10.483, 5.516], [2.097, 2.097, 5.516], [-8.387, 6.29, 5.502], [-0.0, 6.29, 5.502], [-4.194, 6.29, 5.502], [-8.387, 10.483, 5.502], [-0.0, 2.097, 5.502], [-6.29, 8.386, 5.5], [-2.097, 4.193, 5.5], [-2.097, 8.386, 5.5], [-10.483, 8.386, 5.5], [2.096, 4.193, 5.5], [-0.284, 6.586, 14.857], [-7.965, 16.37, 14.933], [-3.066, 7.276, 14.818], [1.818, 8.688, 14.855], [-10.097, 14.307, 14.455], [-6.549, 10.757, 14.412], [-1.694, 12.174, 14.847], [-0.992, 9.396, 14.853], [-9.37, 11.476, 14.798], [-4.475, 12.877, 14.931], [-3.771, 10.096, 14.845], [-7.266, 13.584, 14.792], [0.209, 8.194, 17.208], [-11.634, 13.794, 17.184], [-2.591, 8.88, 17.203], [-1.872, 6.082, 17.216], [-9.584, 15.845, 17.182], [-6.109, 12.351, 17.162], [-5.396, 9.606, 17.154], [-0.478, 10.993, 17.204], [-8.89, 13.1, 17.127], [-8.142, 10.316, 17.164], [-3.279, 11.68, 17.233], [-6.752, 15.155, 17.214], [0.717, 9.779, 19.549], [1.416, 6.984, 19.549], [-2.078, 10.478, 19.549], [-1.379, 7.683, 19.549], [-0.68, 4.887, 19.549], [-5.573, 13.973, 19.549], [-4.874, 11.177, 19.549], [-4.175, 8.382, 19.549], [-8.368, 14.672, 19.549], [-7.669, 11.876, 19.549], [-6.97, 9.08, 19.549], [-10.465, 12.575, 19.549], [-0.214, 6.518, 21.902], [-7.902, 16.302, 21.902], [-3.01, 7.217, 21.902], [1.882, 8.615, 21.902], [-9.999, 14.206, 21.902], [-6.504, 10.711, 21.902], [-1.612, 12.109, 21.902], [-0.913, 9.314, 21.902], [-9.3, 11.41, 21.902], [-4.408, 12.808, 21.902], [-3.709, 10.012, 21.902], [-7.203, 13.507, 21.902]]}, "structure_relaxed_by_DFT": {"cell_angstrom": [[4.193, 4.193, 0.0], [-12.58, 8.387, 0.0], [0.0, 0.0, 27.402]], "elements": ["Ba", "Ba", "Ba", "Ba", "Ba", "O", "O", "O", "O", "O", "Zr", "Zr", "Zr", "Zr", "Zr", "O", "O", "O", "O", "O", "O", "O", "O", "O", "O", "Ba", "Ba", "Ba", "Ba", "Ba", "O", "O", "O", "O", "O", "Zr", "Zr", "Zr", "Zr", "Zr", "O", "O", "O", "O", "O", "O", "O", "O", "O", "O", "Ag", "Ag", "Ag", "Ag", "Ag", "Ag", "Ag", "Ag", "Ag", "Ag", "Ag", "Ag", "Ag", "Ag", "Ag", "Ag", "Ag", "Ag", "Ag", "Ag", "Ag", "Ag", "Ag", "Ag", "Ag", "Ag", "Ag", "Ag", "Ag", "Ag", "Ag", "Ag", "Ag", "Ag", "Ag", "Ag", "Ag", "Ag", "Ag", "Ag", "Ag", "Ag", "Ag", "Ag", "Ag", "Ag", "Ag", "Ag"], "positions_angstrom": [[-8.378, 8.412, 11.558], [-4.208, 4.235, 11.552], [-4.157, 8.378, 11.55], [0.01, 0.005, 11.526], [0.033, 4.191, 11.561], [-6.236, 6.254, 11.682], [-2.015, 2.04, 11.745], [-2.146, 6.36, 11.687], [-6.33, 10.544, 11.742], [-10.45, 10.53, 11.676], [-6.277, 6.299, 9.658], [-2.08, 2.107, 9.663], [-2.088, 6.302, 9.664], [-6.278, 10.498, 9.659], [2.11, 2.11, 9.658], [-8.381, 6.334, 9.658], [0.022, 6.324, 9.673], [-4.182, 6.278, 9.597], [-8.366, 10.498, 9.613], [0.014, 2.118, 9.623], [-6.253, 8.408, 9.661], [-2.056, 4.199, 9.67], [-6.299, 4.204, 9.597], [-10.464, 8.399, 9.631], [2.115, 4.213, 9.608], [-8.387, 8.387, 7.491], [-4.193, 4.193, 7.491], [-4.193, 8.387, 7.491], [0.0, 0.0, 7.491], [0.0, 4.193, 7.491], [-6.29, 6.29, 7.491], [-2.097, 2.097, 7.491], [-2.097, 6.29, 7.491], [-6.29, 10.483, 7.491], [2.097, 2.097, 7.491], [-6.29, 6.29, 5.516], [-2.096, 2.097, 5.516], [-2.096, 6.29, 5.516], [-6.29, 10.483, 5.516], [2.097, 2.097, 5.516], [-8.387, 6.29, 5.502], [-0.0, 6.29, 5.502], [-4.194, 6.29, 5.502], [-8.387, 10.483, 5.502], [-0.0, 2.097, 5.502], [-6.29, 8.386, 5.5], [-2.097, 4.193, 5.5], [-2.097, 8.386, 5.5], [-10.483, 8.386, 5.5], [2.096, 4.193, 5.5], [-0.294, 6.608, 14.667], [-7.961, 16.39, 14.766], [-3.065, 7.287, 14.642], [1.812, 8.714, 14.666], [-10.106, 14.343, 14.237], [-6.542, 10.776, 14.238], [-1.693, 12.19, 14.661], [-1.005, 9.423, 14.668], [-9.369, 11.507, 14.649], [-4.478, 12.905, 14.767], [-3.771, 10.113, 14.662], [-7.255, 13.623, 14.643], [0.212, 8.212, 16.969], [-11.622, 13.82, 16.949], [-2.585, 8.893, 16.972], [-1.864, 6.094, 16.985], [-9.586, 15.859, 16.949], [-6.104, 12.363, 16.942], [-5.396, 9.624, 16.922], [-0.472, 11.008, 16.972], [-8.89, 13.129, 16.904], [-8.131, 10.336, 16.944], [-3.266, 11.69, 16.999], [-6.742, 15.174, 16.999], [0.748, 9.787, 19.284], [1.447, 6.992, 19.284], [-2.048, 10.486, 19.284], [-1.349, 7.69, 19.284], [-0.65, 4.895, 19.284], [-5.542, 13.98, 19.284], [-4.843, 11.185, 19.284], [-4.144, 8.389, 19.284], [-8.338, 14.679, 19.284], [-7.639, 11.884, 19.284], [-6.94, 9.088, 19.284], [-10.434, 12.583, 19.284], [-0.184, 6.526, 21.637], [-7.872, 16.31, 21.637], [-2.98, 7.225, 21.637], [1.913, 8.622, 21.637], [-9.968, 14.213, 21.637], [-6.474, 10.719, 21.637], [-1.582, 12.117, 21.637], [-0.883, 9.321, 21.637], [-9.27, 11.418, 21.637], [-4.377, 12.816, 21.637], [-3.678, 10.02, 21.637], [-7.173, 13.514, 21.637]]}, "run_times": ["search of a film's placings with PET-MAD (98 atoms): 55 s on 16 vCPUs (AMD EPYC).", "r²SCAN+rVV10 relaxation of a slab, 5 runs (48 to 98 atoms): 43 to 427 s each on 16 vCPUs (AMD EPYC, Intel Xeon).", "r²SCAN+rVV10 levels of a slab (98 atoms): 84 s on 16 vCPUs (AMD EPYC)."]}